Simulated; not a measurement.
{"formula": "La5Tl3", "space_group": "I4/mcm", "property": "Bader charges", "method": {"name": "r²SCAN, with Bader's analysis of the density", "program": "our DFT code", "known_error": "In our tests on over 100 crystals, our DFT code's and VASP's mean charges of an element differed by 0.01 e in the median, and by about 0.3 e at most, in perchlorates, where our DFT code's match a calculation with all the electrons."}, "notes": ["Sites are numbered by element in the order of the structure's list, and are given only where an element's atoms differ by 0.05 e or more.", "A Bader charge is not an oxidation state: in a salt it's usually smaller, and in an alloy it also counts how the atoms share the space.", "Our own script averages the atoms' charges, and gives any maximum of the density on a bond between two like atoms of a non-metal or metalloid to those atoms.", "Electrons between the atoms, as in an electride, count as an atom's unless the density has a maximum there.", "The values leave out spin–orbit coupling.", "The remaining notes are on the crystal's structure and ground state.", "r²SCAN can give a metal moments that are too large, or that the real one lacks, and can choose the wrong order."], "caution": "The crystal's structure or ground state is in some doubt; see the notes after the results.", "structure": {"cell": {"a": 12.862, "c": 6.438}, "sites": [["La", "4b", 0, 0.5, 0.25], ["La", "16k", 0.0879, 0.2179, 0], ["Tl", "4a", 0, 0, 0.25], ["Tl", "8h", 0.1596, 0.6596, 0]], "relaxed_in": "r²SCAN", "starting_structure": "a calculated one from the Materials Project"}, "values": {"mean_charges_e": {"La": 1.08, "Tl": -1.8}, "charges_of_unlike_sites_e": {"La1": 0.73, "La2": 1.17, "Tl1": -1.57, "Tl2": -1.91}, "mean_basin_volumes_Å3": {"La": 28.5, "Tl": 41.2}}, "ground_state": {"method": "r²SCAN", "program": "our DFT code", "energy_above_hull_meV_per_atom": 0, "magnetic_order": "ferromagnetic"}, "notes_on_the_results": {"notes": ["The remaining notes are on the crystal's structure and ground state.", "Spin–orbit coupling takes the ground state's density of states at the Fermi level from 0.72 to 0.94 per eV per atom. So large a change may come from a sharp peak, and is then unreliable.", "Spin–orbit coupling takes the ground state's largest spin moment from 0.24 to 0.12 μB."]}, "run_times": {"this_property": ["Our DFT code, r²SCAN single point with Bader charges, 2 runs (16 atoms, 160 k-points, spin-polarised): 68 to 74 s each on 16 vCPUs (AMD EPYC)."]}}